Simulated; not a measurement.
{"title": "Diffusion of Ti through Zr, by vacancies", "series": ["Guests in Zr, on the host's site", "Ti in elemental metals, on the host's site"], "method": "Plane-wave PAW DFT in our DFT code, in a neutral periodic cell of the ideal crystal, of fixed size, at 0 K, with no zero-point energy or spin–orbit coupling. The learned potential PET-MAD-S 1.6 proposed starting structures, and gives none of the values. r²SCAN relaxed them with quicker settings: a 2×2×2 k-mesh, a smearing of 0.2 eV, coarser grids, larger cores for a host's late metals, and plane waves that fade out around 390 eV. r²SCAN's energies are single points at those structures, on a 5×5×4 mesh (interpolated from a coarser one) with that cutoff at 390 eV and a search for lower electronic and magnetic states, and are extrapolated from a smearing of 0.1 eV to none. PBEsol, RPBE and optB86b-vdW gave single points on the coarse mesh, with spin only where r²SCAN has moments and with those structures stretched to each one's own lattice, and take r²SCAN's correction for the mesh.", "search": "The potential found 8 forms and tried 28 paths between them. r²SCAN then made 12 relaxations, screened the saddles that could matter by single points, and made 8 climbing-image elastic bands, from bent starts. No saddle's vibrations were calculated. The search allows one vacancy, within 5.8 Å of the guest, and at most one host atom on a wrong site, so it leaves out clusters of vacancies. This is diffusion through the perfect lattice, while in a real film grain boundaries are often much faster.", "definitions": "The migration barrier is the highest saddle of the lowest path found on which the guest can travel without end, over the defect's lowest form. The pair has to travel as a whole, so the vacancy must also get round the guest, or leave it and come back. A binding energy is positive where the two attract. The activation energies are the highest saddle over the lone guest on its site, with and without the cost of making the vacancy, and hold at low temperature while few guests are paired. But where a vacancy costs less than the binding energy, most guests on these sites are paired in equilibrium, so the one with equilibrium vacancies counts from the pair, and equals the migration barrier. Clusters aren't allowed for. A guest that prefers another sort of site has to pay that difference too. A removed host atom joins the host. A relaxation volume is by how much the defect would swell the crystal at a fixed shape (which the bulk modulus also assumes), and directions are on the conventional cell's three axes.", "known_errors": "Against measurements, the main method's activation energies were 7% off on average (0.23 eV, and at worst 32% too low, for Pt in Pt) for self-diffusion in 9 metals, and 6% off on average (0.22 eV, and at worst 17% too high, for Al in Zr) for 14 solutes in Ni, W, Ti and Zr. Differences between guests in one host were off by 0.28 eV, which is 74% of their mean size, and 10 of the 11 over 0.3 eV had the right sign. That misses our mark for the differences. The barrier wasn't checked apart from the other terms. In tests, a final mesh 1.6 times as dense moved 9 barriers by 0.01 eV on average (0.4% of their size, and 0.03 eV at most), and 21 vacancies' formation energies by 0.03 eV on average (1.4% of their size, and 0.13 eV at most). Cells of twice the size moved 14 barriers by 0.09 eV on average (3.0% of their size, and 0.39 eV at most), and 12 vacancies' formation energies by 0.07 eV on average (2.3% of their size, and 0.29 eV at most). VASP in our DFT code's place moved 7 barriers by 0.01 eV on average (0.3% of their size, and 0.02 eV at most), and 4 vacancies' formation energies by 0.01 eV on average (0.3% of their size, and 0.02 eV at most). The search can miss a lower path or form. Of 53 routes that a test searched again, twice as hard and with other potentials, 4 ended with a saddle or a resting form over 0.1 eV lower, and 2 with one that much higher, by up to 23% of the barrier. Binding energies are less sure in proportion. The denser mesh moved 7 of them by 0.03 eV on average (9% of their size, and 0.06 eV at most), and the larger cells moved 10 by 0.04 eV (10%, and 0.14 eV at most).", "host": {"name": "Zr", "structure": "hexagonal close-packed", "space_group": "P6_3/mmc (194)", "r²SCAN lattice constants, Å": [3.245, 3.245, 5.155], "r²SCAN bulk modulus, GPa": 95, "supercell": "96 sites, at least 12.98 Å from their images"}, "values": {"migration barrier, eV": {"r²SCAN": 0.82, "PBEsol": 0.82, "RPBE": 0.84, "optB86b-vdW": 0.82}, "vacancy's formation energy, eV": {"r²SCAN": 2.29, "PBEsol": 2.18, "RPBE": 2.05, "optB86b-vdW": 2.17}, "activation energy with equilibrium vacancies, eV": {"r²SCAN": 3.09, "PBEsol": 2.98, "RPBE": 2.88, "optB86b-vdW": 2.98}, "binding energy of the lowest pair, eV": {"r²SCAN": 0.02, "PBEsol": 0.01, "RPBE": 0.01, "optB86b-vdW": 0.01}, "activation energy at a fixed concentration of vacancies, eV": {"r²SCAN": 0.8, "PBEsol": 0.8, "RPBE": 0.83, "optB86b-vdW": 0.81}, "r²SCAN binding energy of a pair 5.62 Å apart, partly with the quicker settings, eV": -0.01, "the path's highest hop that moves the guest": {"in which": "the guest moves 3.4 Å", "its top over the lowest pair, eV": {"r²SCAN": 0.82, "PBEsol": 0.82, "RPBE": 0.84, "optB86b-vdW": 0.82}}, "directions": "That barrier is for travel within the (0 0 1) plane or any equivalent. A vacancy that goes further than 5.8 Å from the guest wasn't tried, and might open more directions at that barrier.", "migration barrier in all three dimensions (an upper bound), eV": {"r²SCAN": 0.87, "PBEsol": 0.92, "RPBE": 0.88, "optB86b-vdW": 0.91}, "agreement": "r²SCAN, PBEsol, RPBE and optB86b-vdW put the migration barrier from 0.82 to 0.84 eV, a spread of 2% of r²SCAN's value."}, "rates": {"about": "Each is log₁₀ of a rate in s⁻¹, as ν exp(−E/kT) with that functional's energy. ν is 2.6 THz, the frequency in a sine-shaped well of the limiting hop's r²SCAN height, length and mass. That leaves out the entropy and the number of equivalent hops, which can add two or more decades, and an error of 0.1 eV is 0.75 decades at 400 °C.", "one pair's passages over the highest saddle": {"100 °C": {"r²SCAN": 1.3, "PBEsol": 1.4, "RPBE": 1.0, "optB86b-vdW": 1.3}, "400 °C": {"r²SCAN": 6.3, "PBEsol": 6.3, "RPBE": 6.1, "optB86b-vdW": 6.2}, "800 °C": {"r²SCAN": 8.6, "PBEsol": 8.6, "RPBE": 8.5, "optB86b-vdW": 8.5}}, "one guest atom's, with equilibrium vacancies": {"100 °C": {"r²SCAN": -29.4, "PBEsol": -27.8, "RPBE": -26.5, "optB86b-vdW": -27.8}, "400 °C": {"r²SCAN": -10.8, "PBEsol": -9.9, "RPBE": -9.2, "optB86b-vdW": -9.9}, "800 °C": {"r²SCAN": -2.1, "PBEsol": -1.6, "RPBE": -1.1, "optB86b-vdW": -1.6}}}, "the lowest form, in r²SCAN": {"form": "The guest is on a site of Zr, 0.02 Å from its centre. Empty site: Zr (4.5 Å from the guest).", "guest's nearest atoms' distances, Å": {"Zr": [3.11, 3.11, 3.13, 3.14, 3.15, 3.15, 3.18, 3.19, 3.2, 3.21, 3.22, 3.22]}, "guest's moment, μB": 0.0, "relaxation volume, Å³": -16.3, "atoms around the guest (x y z from it, Å)": "Zr 1.54 -0.91 2.54; Zr -0.02 1.79 2.54; Zr -0.01 1.84 -2.54; Zr 1.59 -0.92 -2.54; Zr -1.60 -0.93 -2.54; Zr -1.61 -0.93 2.54; Zr 3.18 0.00 0.04; Zr 1.59 2.77 0.04; Zr 1.57 -2.78 0.00; Zr -1.63 2.76 0.00; Zr -1.61 -2.79 -0.01; Zr -3.22 0.00 -0.01"}, "the highest saddle, in r²SCAN": {"on a hop in which": "the guest moves 3.4 Å", "guest's nearest atoms' distances, Å": {"Zr": [2.68, 3.05, 3.05, 3.22, 3.27, 3.27, 3.28, 3.28]}, "guest's moment, μB": 1.47, "relaxation volume, Å³": -15.2, "guest's moment in the other methods, μB": {"PBEsol": 0.0, "RPBE": 0.83, "optB86b-vdW": 0.0}, "atoms around the guest (x y z from it, Å)": "Zr 0.01 2.68 0.00; Zr 0.01 -1.48 -2.66; Zr 0.01 -1.48 2.66; Zr 0.01 -3.22 0.00; Zr -1.56 1.41 -2.50; Zr -1.56 1.41 2.50; Zr 1.58 1.40 -2.50; Zr 1.58 1.40 2.51"}, "path": {"about": "Energies here are r²SCAN's with the quicker settings, over form A, which is the lowest with the final ones. These hops can be repeated without end, and each round advances the guest by 2.81 Å along [1 2 0] on average.", "forms": {"A": {"energy, eV": 0.0, "form": "The guest is on a site of Zr, 0.02 Å from its centre. Empty site: Zr (4.5 Å from the guest)."}, "B": {"energy, eV": 0.07, "form": "The guest is on a site of Zr, 0.06 Å from its centre. Empty site: Zr (3.2 Å from the guest)."}, "C": {"energy, eV": 0.05, "form": "The guest is on a site of Zr, 0.09 Å from its centre. Empty site: Zr (3.3 Å from the guest)."}}, "hops": [{"from": "A", "to": "B", "in which": "an atom of Zr moves 3.26 Å", "top, eV": 0.73}, {"from": "B", "to": "C", "in which": "an atom of Zr moves 2.99 Å", "top, eV": 0.6}, {"from": "C", "to": "C", "in which": "the guest moves 3.4 Å", "top, eV": 0.84}, {"from": "C", "to": "B", "in which": "an atom of Zr moves 2.99 Å", "top, eV": 0.6}, {"from": "B", "to": "A", "in which": "an atom of Zr moves 3.26 Å", "top, eV": 0.73}]}, "run_times": ["r²SCAN relaxation of the perfect supercell, in our DFT code (96 atoms): 91 s on 16 vCPUs (AMD EPYC).", "r²SCAN single points at the full cutoff, on the fine mesh with a search for lower electronic states, and on the coarse mesh, in our DFT code, 9 runs (95 to 96 atoms): 557 to 2,480 s each on 16 vCPUs (AMD EPYC, Intel Xeon).", "single points in PBEsol, RPBE, optB86b-vdW, in our DFT code, 4 runs (95 to 96 atoms): 147 to 6,407 s each on 8 vCPUs (AMD EPYC, Intel Xeon).", "relaxations of a reference crystal or molecule in each functional, in our DFT code, 4 runs (2 atoms): 6 to 13 s each on 8 vCPUs (AMD EPYC).", "a search for forms and paths with the learned potential PET-MAD-S 1.6, which only proposes structures (95 atoms): 243 s on 8 vCPUs (AMD EPYC).", "a stretch of the search for the lowest path, which is many r²SCAN relaxations and elastic bands, in our DFT code, 5 runs (95 atoms): 3 to 7,358 s each on 16 vCPUs (AMD EPYC).", "a search for single sites' forms with the learned potential PET-MAD-S 1.6, which only proposes structures, 2 runs (95 to 96 atoms): 71 to 129 s each on 4 vCPUs (AMD EPYC).", "r²SCAN relaxations of one site, in our DFT code, 2 runs (95 to 96 atoms): 86 to 239 s each on 8 vCPUs (AMD EPYC)."]}